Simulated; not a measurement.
{"formula": "Cu2ZnGeSe4", "space_group": "I-42m", "property": "Seebeck coefficient against doping and temperature", "of": {"carriers": "holes"}, "method": {"name": "Boltzmann equation at a constant relaxation time, on r²SCAN's bands with spin–orbit coupling", "program": "The DFT code and BoltzTraP2 26.3.1", "known_error": "In our tests on six undoped semimetals at 300 K, it had the wrong sign in four, and missed the measured coefficients by 9 to 177 μV/K. In our tests on 18 doped crystals with gaps under 1 eV in r²SCAN, it missed 76 measured coefficients by 24 μV/K in the median, and nine in ten by under 100."}, "notes": ["BoltzTraP2 interpolated the bands from 187 k-points that symmetry leaves distinct, and misses further points near the edges by about 1 meV.", "The undoped values hang on the gap, and the coefficient above all on the assumption that electrons and holes have the same relaxation time.", "Each mass is that of one parabolic band with as many holes and the same conductivity or Seebeck coefficient. Those are of the holes alone, and count the undoped crystal's own among them.", "The values without an axis are for grains of all orientations side by side.", "While one sign of carrier conducts, the coefficient depends on how the relaxation time changes with energy, and not on its length. The second set of values has scattering in proportion to the density of states, which in doped crystals missed measurements by more, nearly always falling short, and sometimes had the wrong sign.", "Doping only moves the Fermi level in the static crystal's bands, which is crude at 10²¹ per cm³. Phonon drag and polarons are left out, and whether the crystal can be so doped or so heated isn't calculated.", "The remaining notes are on the crystal's structure and ground state.", "r²SCAN puts Cu's and Ag's filled d levels too high, so such a compound's gap is typically 0.6 to 1.1 eV too narrow, and can close."], "caution": "Some of these results are doubtful; see the notes after them.", "structure": {"cell": {"a": 5.578, "c": 11.192}, "sites": [["Cu", "4d", 0, 0.5, 0.25], ["Zn", "2a", 0, 0, 0], ["Ge", "2b", 0, 0, 0.5], ["Se", "8i", 0.245, 0.245, 0.3709]], "relaxed_in": "r²SCAN", "starting_structure": "a calculated one from the Materials Project"}, "values": {"net_doping_per_cm3": [1e+18, 1e+19, 1e+20, 1e+21], "seebeck_coefficient_microvolt_per_K": {"300 K": [2, 281, 151, 58], "600 K": [-78, 86, 241, 111], "900 K": [-69, -25, 230, 153]}, "seebeck_coefficient_with_scattering_by_density_of_states_microvolt_per_K": {"300 K": [-134, -189, 50, 22], "600 K": [-50, -90, -128, 35], "900 K": [-32, -43, -107, 4]}, "seebeck_coefficient_by_axis_microvolt_per_K": {"a": {"300 K": [0, 276, 148, 58], "600 K": [-81, 80, 237, 114], "900 K": [-79, -35, 227, 158]}, "c": {"300 K": [9, 293, 158, 58], "600 K": [-72, 99, 249, 107], "900 K": [-44, 0, 238, 143]}}, "conductivity_over_relaxation_time_1e18_per_ohm_m_s": {"300 K": [0.16, 0.42, 3.9, 34], "600 K": [1.0, 0.9, 3.7, 33], "900 K": [2.8, 2.7, 4.0, 31]}, "conductivity_over_relaxation_time_by_axis_1e18_per_ohm_m_s": {"a": {"300 K": [0.18, 0.46, 4.1, 34], "600 K": [1.1, 0.95, 3.9, 33], "900 K": [3.0, 2.8, 4.2, 31]}, "c": {"300 K": [0.13, 0.36, 3.4, 35], "600 K": [0.89, 0.81, 3.5, 33], "900 K": [2.4, 2.3, 3.8, 29]}}, "undoped_seebeck_coefficient_microvolt_per_K": {"300 K": -108, "600 K": -93, "900 K": -73}, "undoped_seebeck_coefficient_with_scattering_by_density_of_states_microvolt_per_K": {"300 K": -87, "600 K": -46, "900 K": -31}, "undoped_seebeck_coefficient_by_axis_microvolt_per_K": {"a": {"300 K": -106, "600 K": -95, "900 K": -83}, "c": {"300 K": -112, "600 K": -88, "900 K": -49}}, "undoped_conductivity_over_relaxation_time_1e18_per_ohm_m_s": {"300 K": 0.23, "600 K": 1.1, "900 K": 2.8}, "undoped_conductivity_over_relaxation_time_by_axis_1e18_per_ohm_m_s": {"a": {"300 K": 0.25, "600 K": 1.1, "900 K": 3.0}, "c": {"300 K": 0.19, "600 K": 0.93, "900 K": 2.5}}, "undoped_carriers_of_each_sign_per_cm3": {"300 K": 4.7e+17, "600 K": 4.7e+18, "900 K": 2e+19}, "fermi_level_below_the_valence_band_top_eV": {"300 K": [-0.06, 0.0, 0.08, 0.25], "600 K": [-0.13, -0.09, 0.04, 0.23], "900 K": [-0.16, -0.14, -0.03, 0.2]}, "conductivity_mass_in_electron_masses": {"300 K": [0.67, 0.69, 0.73, 0.82], "600 K": [0.75, 0.75, 0.77, 0.85], "900 K": [0.83, 0.83, 0.84, 0.92]}, "seebeck_mass_in_electron_masses": {"300 K": [1.0, 1.1, 1.3, 2.0], "600 K": [1.5, 1.5, 1.6, 2.1], "900 K": [1.8, 1.8, 1.8, 2.1]}, "highest_power_factor_over_relaxation_time_1e10_W_per_m_K2_s": {"300 K": 12, "600 K": 41, "900 K": 72}, "doping_at_that_power_factor_per_cm3": {"300 K": 7e+20, "600 K": 1e+21, "900 K": 1e+21}, "seebeck_coefficient_at_that_power_factor_microvolt_per_K": {"300 K": 70, "600 K": 111, "900 K": 153}, "with_a_coefficient_of_at_least_100_microvolt_per_K": {"highest_power_factor_over_relaxation_time_1e10_W_per_m_K2_s": {"300 K": 11}, "doping_at_that_power_factor_per_cm3": {"300 K": 3e+20}, "seebeck_coefficient_at_that_power_factor_microvolt_per_K": {"300 K": 101}}, "gap_of_these_bands_eV": 0.05}, "ground_state": {"method": "r²SCAN", "program": "dft", "energy_above_hull_meV_per_atom": 8, "magnetic_order": "none"}, "notes_on_the_results": {"notes": ["The undoped crystal's own electrons and holes change the coefficient by 10 μV/K or more up to 10¹⁹ per cm³ at 300 K, up to 10²⁰ at 600 K and up to 10²⁰ at 900 K, and the second set's often at heavier doping and lower temperature too. Those values, of which some even have their sign reversed, hang on the gap, and on giving electrons and holes the same relaxation time. r²SCAN usually makes a gap too narrow. HSE06 gives these bands a gap of 0.73 eV.", "The bands have a gap of 0.05 eV, against a gap of 0.09 eV without spin–orbit coupling. A narrow gap or an overlap can change much with the method, and these results with it.", "Within 0.3 eV of their top, the valence bands have maxima at Γ (one valley), at Γ (one valley, 0.06 eV lower) and at Γ (one valley, 0.26 eV lower).", "The highest power factor is sought among the dopings of 10¹⁷ to 10²¹ per cm³ that give the coefficient the carriers' own sign, and leave the Fermi level within 0.5 eV of the gap. At 600 and 900 K it is still rising at one of those limits. At 300 K its coefficient is under 100 μV/K in size, so the carriers' own conduction of heat would leave a poor thermoelectric."]}, "run_times": {"this_property": ["r²SCAN+SOC single point with band energies, 4 runs (8 atoms, 288 k-points): from 61 s (bands at 78 k-points) to 89 s (bands at 30 k-points) on 16 vCPUs (AMD EPYC), summing to 4.9 min.", "BoltzTraP2, band interpolation and Boltzmann transport (8 atoms, 8 bands, 187 irreducible k-points): 9 s on 4 vCPUs (AMD EPYC).", "BoltzTraP2, band interpolation and search for valleys (8 atoms, 8 bands, 187 irreducible k-points): 10 s on 4 vCPUs (AMD EPYC).", "Together these used 80 vCPU-minutes."]}}